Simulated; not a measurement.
{"formula": "Hg3HfO2F6", "space_group": "R-3m", "property": "band gap under pressure", "method": {"name": "r²SCAN+rVV10, from cells of slightly less and more volume with the shape and atoms relaxed, at 0 K", "program": "dft", "known_error": "In our tests of r²SCAN on nine mostly stiff crystals without moments, the gap's dE/d ln V was on average 1.0 eV from the measured one and its dE/dP 7 meV per GPa, though a soft crystal's error per GPa can be many times that."}, "notes": ["Its molecules, chains or layers are only weakly bound to one another, so the modulus, and any slope per GPa, is rough.", "The slopes leave out spin–orbit coupling, which can change them.", "The remaining notes are on the crystal's structure and ground state.", "The gap of a halide in r²SCAN+rVV10 is typically 25 to 35% too narrow, by our tests."], "values": {"gap_slope_with_pressure_meV_per_GPa": 21.8, "gap_slope_with_log_volume_eV": -1.42, "least_direct_gap_slope_with_log_volume_eV": -1.52, "hydrostatic_bulk_modulus_GPa": 65.2}, "structure": {"cell": {"a": 7.277, "c": 11.59}, "sites": [["Hg", "9d", 0.5, 0, 0.5], ["Hf", "3b", 0, 0, 0.5], ["O", "6c", 0, 0, 0.1777], ["F", "18h", 0.1288, 0.8712, 0.6001]], "relaxed_in": "r²SCAN+rVV10", "starting_structure": "a calculated one, made by putting other elements into a structure from the Materials Project or the Crystallography Open Database and relaxing it with the learned potential PET-OMat"}, "ground_state": {"method": "r²SCAN+rVV10", "program": "dft", "energy_above_hull_meV_per_atom": 16, "band_gap_eV": 1.14, "band_gap_with_spin_orbit_eV": 1.13, "magnetic_order": "none"}, "notes_on_the_results": {"notes": ["With 2% less and more volume (steps of 0.02 in ln V), and the shape and atoms relaxed, the pressure changes by +1.43 and −1.18 GPa, which is a bulk modulus of 65.2 GPa. Each 1% of volume changes a by 0.15% and c by 0.69%.", "The r²SCAN+rVV10 gap changes by +30 meV when squeezed and by −27 meV when stretched, so dE/d ln V is −1.42 eV and dE/dP is 21.8 meV per GPa.", "The least direct gap changes by +32 meV when squeezed and by −29 meV when stretched, so its dE/d ln V is −1.52 eV and its dE/dP is 23.4 meV per GPa.", "The remaining notes are on the crystal's structure and ground state.", "The crystal lies 16 meV per atom above another structure of this formula, one built by analogy with a form of Hg₃TiO₂F₆, in space group P-3m1."]}, "run_times": {"this_property": ["r²SCAN+rVV10 relaxation in a fixed cell, 5 runs (12 atoms, 200 k-points): from 8 s (1 step) to 26 s (3 steps) on 16 vCPUs (Intel Xeon), summing to 74 s.", "r²SCAN+rVV10 single point with band energies, 3 runs (12 atoms, 50 k-points, bands at 36 k-points): 13 to 17 s each on 4 vCPUs (Intel Xeon), summing to 43 s.", "Together these used 23 vCPU-minutes."]}}